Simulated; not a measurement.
{"formula": "CsRbPdSe2", "space_group": "Imm2", "property": "orbital make-up of the electronic states", "method": {"name": "r²SCAN+rVV10, with Löwdin's projections of the states", "program": "our DFT code", "known_error": "In our tests on 61 crystals, our DFT code and VASP agreed within 0.05 eV on a centre and 1 point on a share nine times in ten, but another choice of orbitals often changes a share by 10 to 60% of itself, and typically moves a centre by 0.1 eV, or by 0.3 for an early metal's d and 0.7 for a metal's p."}, "notes": ["Our DFT code projects the states on free atoms' orbitals, made orthogonal by Löwdin's method, and our own script averages over energy, so counts and shares are approximate.", "A shell's centre is the mean energy of the middle 80% of its filled states, over all its element's atoms, and its marks are the means around their 10% and 90% points. Its count includes its share of the bonds, so a formally empty shell has one too.", "Energies are from the valence-band top, and states are counted down to −12 eV, or −17 for Cs 5p, Rb 4p and Se 4p. A shell may have gaps between its marks, so its centre is a mean and needn't be a level. Weight in a distant band can pull a mark far out, and the centre too.", "The shares of the highest filled and the lowest empty state are means over any states that are degenerate with them. Those within 0.3 eV can differ, since a flatter band nearby can outweigh that state.", "The rest of the states lies in shells that aren't named, such as most elements' outer s, or in no orbital, as between the atoms. Most metals' empty p shells aren't projected on, so their neighbours' counts and shares take in part of that weight.", "The empty d shell of Cs isn't projected on, so the other atoms' shares take in part of that weight.", "These states are calculated without spin–orbit coupling, which would split Cs 5p, Rb 4p and Se 4p."], "caution": "The crystal's structure or ground state is in some doubt; see the notes after the results.", "values": {"filled_shells": {"Cs 5p": {"electrons_per_atom": 6.0, "centre_eV": -8.7, "lower_mark_eV": -9.3, "upper_mark_eV": -8.2}, "Rb 4p": {"electrons_per_atom": 6.0, "centre_eV": -11.5, "lower_mark_eV": -11.9, "upper_mark_eV": -11.4}, "Pd 4d": {"electrons_per_atom": 9.1, "centre_eV": -2.33, "lower_mark_eV": -4.1, "upper_mark_eV": -0.8}, "Se 4p": {"electrons_per_atom": 4.9, "centre_eV": -2.15, "lower_mark_eV": -4.3, "upper_mark_eV": -0.5}}, "shares_within_0.3_eV_of_the_valence_band_top_percent": {"Se 4p": 59, "Pd 4d": 36, "the rest": 5}, "shares_within_0.3_eV_of_the_conduction_band_bottom_percent": {"Se 4p": 49, "Pd 4d": 33, "the rest": 18}, "shares_of_the_highest_filled_state_percent": {"Se 4p": 65, "Pd 4d": 31, "the rest": 4}, "shares_of_the_lowest_empty_state_percent": {"Se 4p": 45, "Pd 4d": 34, "the rest": 22}}, "structure": {"cell": {"a": 3.815, "b": 7.721, "c": 10.326}, "sites": [["Cs", "2a", 0, 0, 0], ["Rb", "2a", 0, 0, 0.3875], ["Pd", "2b", 0, 0.5, 0.192], ["Se", "4d", 0, 0.2098, 0.6915]], "relaxed_in": "r²SCAN+rVV10", "starting_structure": "a calculated one from the Open Quantum Materials Database"}, "ground_state": {"method": "r²SCAN+rVV10", "program": "our DFT code", "energy_above_hull_meV_per_atom": 8, "magnetic_order": "none"}, "notes_on_the_results": {"notes": ["The highest energy at which Cs 5p holds most of the states is −8.08 eV, and the next band begins 3.35 eV above that. The highest energy at which Rb 4p holds most of the states is −11.28 eV, and the next band begins 1.75 eV above that.", "The remaining notes are on the crystal's structure and ground state.", "At its size, the gap in r²SCAN+rVV10 is typically 20 to 40% too narrow, by our tests, and can be under half the real one."]}, "run_times": {"this_property": ["Our DFT code, r²SCAN+rVV10 single point with density of states (5 atoms, 8×8×8 k-mesh, 16×16×16 k-mesh for the density of states): 41 s on 16 vCPUs (Intel Xeon)."]}}